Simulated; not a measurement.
{"guest": "F", "face": "Pd(111)", "about": "F on the face and between the atoms under it. That bears on whether it gathers at the face of a growing film of Pd, or is buried in it.", "coverage": "1 F atom in the cell, or 1.7 on each nm²", "method": "Plane-wave PAW DFT in VASP 6.6.1, with its usual datasets at 450 eV. rev-vdW-DF2 made the structures, from the proposals of the learned potential PET-MAD. RPBE, BEEF-vdW and r²SCAN+rVV10 are single points on those, with all lengths scaled to each one's own lattice. The face is an ideal one, in a small cell with no other defect, and energies are electronic unless they say otherwise. The slab is Pd54, 11.3 Å thick with its lowest 18 atoms held, in a cell of 0.60 nm² by 24.8 Å. Its k-mesh is 3×3 for structures and 4×4 shifted for energies, which are extrapolated from a Gaussian smearing of 0.2 eV, and have a dipole correction. The slab's runs have no spin, and each state was tested for a magnet from one start in rev-vdW-DF2. Against rev-vdW-DF2's, lengths are +1.8% in RPBE, +1.8% in BEEF-vdW, -0.3% in r²SCAN+rVV10. A depth is measured from the surface that a ball of radius 4 Å traces as it rolls over the film's nuclei. An atom is on the face where that is negative, shallow down to 2.15 Å, and deep from there to 4.3 Å.", "search": "PET-MAD relaxed 83 starts of the atom, on the face and under it, and found 7 minima that leave the other atoms on their sites. DFT relaxed the lowest few of each zone, and also started in up to three shallow holes where PET-MAD has no minimum. A zone's state is the lowest that ended there. Any structure in which whole planes of the film had slid was set aside, even if lower, since these values are for the unfaulted film. PET-MAD then tried 16 bands between near minima, and 48 pushes of the atom. A top is the highest saddle that DFT converged on the lowest route that was found between two states, and was followed down on both sides. A route may begin at any site on the face whose depth is less than −0.8 Å, since moves along the face are taken to be easier. A lower state or route may exist, and a hop this near the face needn't have the bulk's barrier. Last, as a test, each buried state with a film atom over 0.6 Å off its clean site was shaken at random, by about 0.08 Å an atom, and relaxed again. One such shake can miss an unstable state.", "known_errors": ["Our check against measurements, mostly quoted ones, had only lone atoms in pure metals, with no halogen and only two on a lattice site. It added the interstitials' zero-point energies. For the deepest H's energy against the enthalpy of solution in the bulk, in 14 cases (H), rev-vdW-DF2 was off by a mean 0.11 eV (24% of their mean size), and by 21% in the changes between them, which met our mark. The first figure is 42% in RPBE, 52% in BEEF-vdW and 23% in r²SCAN+rVV10. For the face's state against the deepest, beside the enthalpy of segregation, in 15 cases (C, S, Si and H), rev-vdW-DF2 was off by a mean 0.29 eV (23% of their mean size), and by 56% in the changes between them, which missed our mark. The first figure is 25% in RPBE, 25% in BEEF-vdW and 30% in r²SCAN+rVV10. Those on a lattice site were off by 0.70 eV (50%) and 0.75 eV (79%), against measurements that we had marked beforehand as weak.", "For the barriers against measured ones, most of which are of diffusion in the bulk and were set beside the inner hop's, in 15 cases (C, H, N and O), rev-vdW-DF2 was off by a mean 0.24 eV (18% of their mean size), and by 34% in the changes between them, which missed our mark. The first figure is 17% in RPBE, 19% in BEEF-vdW and 19% in r²SCAN+rVV10.", "In random samples, the differences between a case's states and tops moved by a mean 0.01 eV (1% of their mean size) and at most 0.10 eV, in 174 cases, with two more k-points each way in rev-vdW-DF2. Lone atoms' formation energies then moved by a mean 0.01 eV (1% of their mean size) and at most 0.14 eV, in 171 cases. The Bader charges' grid wasn't tested.", "Our DFT code, a second code with its own datasets, differed on the energies between states and tops by a mean 0.02 eV (1% of their mean size) and at most 0.14 eV, in 122 cases, and in r²SCAN+rVV10 by a mean 0.02 eV (1% of their mean size) and at most 0.15 eV, in 122 cases. It didn't repeat the formation energies.", "On lattice sites, a larger slab moved those differences in rev-vdW-DF2 by a mean 0.11 eV (13% of their mean size) and at most 0.53 eV, in 18 cases, and the formation energies by a mean 0.09 eV (5% of their mean size) and at most 0.59 eV, in 20 cases.", "Between the atoms, a larger slab moved those differences in rev-vdW-DF2 by a mean 0.08 eV (4% of their mean size) and at most 0.37 eV, in 9 cases, and the formation energies by a mean 0.05 eV (4% of their mean size) and at most 0.20 eV, in 9 cases.", "With three times the starts, on the same potential, 1 of 119 states and 1 of 15 tops were new or over 0.05 eV lower."], "states": {"on the face": {"formation_energy_eV": {"from": "HF less ½ H2, in the gas", "rev-vdW-DF2": 0.44, "RPBE": 0.7, "BEEF-vdW": 0.46, "r²SCAN+rVV10": 0.27, "range": "0.43 eV, 92% of their mean size", "signs": "agree"}, "in_rev-vdW-DF2": {"depth_Å": -1.86, "height_over_the_clean_face's_outermost_atoms_Å": 1.53, "nearest_neighbours_Å": {"Pd": [2.25, 2.26, 2.26]}, "bader_charge_e": -0.6, "largest_move_of_a_film_atom_Å": 0.05, "strain_energy_of_the_film_without_its_guests_on_the_structures_mesh_eV": 0.06, "wavenumbers_cm-1": "93 111 288", "it_and_its_neighbours_Å": "F 0.00 0.00 1.53; Pd 1.42 0.82 -0.01; Pd 0.00 -1.65 -0.01; Pd -1.43 0.82 -0.01"}}, "shallow": "No minimum was found that leaves the other atoms on their sites. DFT's starts there ended 3 on the face.", "deep": {"formation_energy_eV": {"from": "HF less ½ H2, in the gas", "rev-vdW-DF2": 3.42, "RPBE": 3.49, "BEEF-vdW": 3.07, "r²SCAN+rVV10": 3.21, "range": "0.42 eV, 13% of their mean size", "signs": "agree"}, "energy_over_that_on_the_face_eV": {"rev-vdW-DF2": 2.98, "RPBE": 2.79, "BEEF-vdW": 2.61, "r²SCAN+rVV10": 2.95, "range": "0.37 eV, 13% of their mean size", "signs": "agree"}, "in_rev-vdW-DF2": {"depth_Å": 2.71, "height_over_the_clean_face's_outermost_atoms_Å": -2.76, "nearest_neighbours_Å": {"Pd": [2.06, 2.26]}, "bader_charge_e": -0.64, "largest_move_of_a_film_atom_Å": 1.46, "strain_energy_of_the_film_without_its_guests_on_the_structures_mesh_eV": 2.32, "wavenumbers_cm-1": "155 163 375", "it_and_its_neighbours_Å": "F 0.00 0.00 -2.76; Pd 0.94 -0.54 -1.00; Pd -1.14 0.66 -4.59"}}}, "barriers": {"rates": "By transition-state theory for one atom, at kT/h over the highest in free energy of the top and the two states, with no tunnelling or count of equivalent paths. Only that atom vibrates, harmonically and as in rev-vdW-DF2, with modes under 50 cm⁻¹ raised to that. At a top it has the two modes across its own motion.", "°C": [200, 300, 400], "from the face to the deep state": {"route": "PET-MAD's route has 2 saddles, of which DFT tried the highest 1.", "inward": {"barrier_eV": {"rev-vdW-DF2": 3.78, "RPBE": 3.14, "BEEF-vdW": 3.14, "r²SCAN+rVV10": 3.8, "range": "0.66 eV, 19% of their mean size"}, "rev-vdW-DF2_zero_point_change_to_the_top_eV": 0.01, "rev-vdW-DF2_prefactor_at_300_°C_per_s": "9.7e+11", "log10_rate_constant_per_s": {"rev-vdW-DF2": [-28.4, -21.4, -16.4], "RPBE": [-21.5, -15.7, -11.6], "BEEF-vdW": [-21.6, -15.7, -11.6], "r²SCAN+rVV10": [-28.6, -21.5, -16.6], "range": [7.1, 5.8, 5.0]}}, "outward": {"barrier_eV": {"rev-vdW-DF2": 0.8, "RPBE": 0.35, "BEEF-vdW": 0.53, "r²SCAN+rVV10": 0.86, "range": "0.51 eV, 80% of their mean size"}, "rev-vdW-DF2_zero_point_change_to_the_top_eV": 0.0, "rev-vdW-DF2_prefactor_at_300_°C_per_s": "2.5e+12", "log10_rate_constant_per_s": {"rev-vdW-DF2": [3.9, 5.4, 6.4], "RPBE": [8.7, 9.3, 9.8], "BEEF-vdW": [6.8, 7.7, 8.4], "r²SCAN+rVV10": [3.3, 4.9, 6.0], "range": [5.4, 4.4, 3.8]}}, "top_in_rev-vdW-DF2": {"depth_Å": 0.04, "height_over_the_clean_face's_outermost_atoms_Å": -0.1, "nearest_neighbours_Å": {"Pd": [2.08, 2.12, 2.12]}, "bader_charge_e": -0.61, "largest_move_of_a_film_atom_Å": 4.07, "strain_energy_of_the_film_without_its_guests_on_the_structures_mesh_eV": 4.02, "wavenumbers_cm-1": "284 398", "it_and_its_neighbours_Å": "F 0.00 0.00 -0.10; Pd 1.46 -0.84 1.11; Pd -0.58 2.03 -0.05; Pd -2.05 -0.51 -0.05"}, "minima_on_its_two_sides_in_rev-vdW-DF2": {"outer": {"is": "with one of the film's atoms moved by over 1.5 Å", "depth_Å": -1.96, "eV_against_the_top_on_the_structures_mesh": -1.39}, "inner": {"is": "deep", "depth_Å": 2.71, "eV_against_the_top_on_the_structures_mesh": -0.72}}}}, "notes_on_the_results": {"doubts": ["The deep state has one of the film's atoms 1.5 Å off its site, so its energy includes that rearrangement."]}, "run_times": ["rev-vdW-DF2 single points on a crystal at several volumes in VASP (1 atoms): 374 s on 16 vCPUs (AMD EPYC).", "RPBE single points on a crystal at several volumes in VASP (1 atoms): 25 s on 16 vCPUs (AMD EPYC).", "BEEF-vdW single points on a crystal at several volumes in VASP (1 atoms): 225 s on 16 vCPUs (Intel Xeon).", "r²SCAN+rVV10 single points on a crystal at several volumes in VASP (1 atoms): 84 s on 16 vCPUs (AMD EPYC).", "a search with the learned potential PET-MAD, 5 runs (54 to 55 atoms): 20 to 1,638 s each on 16 vCPUs (AMD EPYC, Intel Xeon).", "rev-vdW-DF2 relaxation of a slab in VASP, with the learned potential PET-MAD choosing the steps, 11 runs (54 to 55 atoms): 379 to 4,004 s each on 16 vCPUs (AMD EPYC, Intel Xeon).", "rev-vdW-DF2 single point on a slab in VASP, with Bader's charges by critic2, 4 runs (54 to 55 atoms): 716 to 1,053 s each on 16 vCPUs (AMD EPYC, Intel Xeon).", "RPBE, BEEF-vdW and r²SCAN+rVV10 single points on a slab in VASP, 4 runs (54 to 55 atoms): 1,892 to 3,982 s each on 16 vCPUs (AMD EPYC, Intel Xeon).", "rev-vdW-DF2 test for spin in VASP (54 atoms): 1,573 s on 16 vCPUs (AMD EPYC).", "rev-vdW-DF2 test for spin, force constants of a guest, and single point without it in VASP, 3 runs (55 atoms): 3,092 to 4,586 s each on 16 vCPUs (AMD EPYC).", "rev-vdW-DF2 search for a saddle in VASP, with the learned potential PET-MAD choosing the steps (55 atoms): 2,134 s on 16 vCPUs (AMD EPYC).", "rev-vdW-DF2 relaxations from a saddle's two sides in VASP, with the learned potential PET-MAD choosing the steps (55 atoms): 5,574 s on 16 vCPUs (AMD EPYC).", "rev-vdW-DF2 band between two minima in VASP, with the learned potential PET-MAD choosing the steps (55 atoms): 12,070 s on 32 vCPUs (Intel Xeon).", "rev-vdW-DF2 relaxation of a molecule, and its single points in four functionals, in VASP, 2 runs (2 atoms): 132 to 278 s each on 16 vCPUs (AMD EPYC, Intel Xeon)."]}